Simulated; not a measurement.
{"formula": "Mg2MnTcN4", "space_group": "P2", "property": "band gap", "method": {"name": "HSE06, without phonons or spin–orbit coupling", "program": "dft", "known_error": "In our tests on 44 magnetic insulators of 3d metals, HSE06 missed the measured gap, mostly an edge of absorption, by 0.7 eV on average, and was usually too wide."}, "notes": ["The least direct gap is taken within one spin.", "HSE06's band edges were sought on its k-mesh, at points where the ground state's bands lie at or near their edges, and where its own levels pointed to a narrower gap. So a place that symmetry doesn't fix is usually taken from those bands, and is only rough.", "Coordinates of k are in the reciprocal axes of the conventional cell.", "The remaining notes are on the crystal's structure and ground state.", "r²SCAN can choose the wrong magnetic order, or give one to a crystal that really has none."], "caution": "Some of these results are doubtful; see the notes after them.", "values": {"band_gap_eV": 1.02, "gap_type": "indirect", "valence_top_at": "zone-boundary point k = (0, 0.5, 0)", "conduction_bottom_at": "zone-boundary point k = (0.5, 0, −0.5)", "least_direct_gap_eV": 1.47, "least_direct_gap_at": "near k = (0.37, 0.5, 0.25)"}, "structure": {"cell": {"a": 5.188, "b": 5.874, "c": 5.268, "beta": 108.67}, "sites": [["Mg", "1a", 0, 0, 0], ["Mg", "1a", 0, 0.4886, 0], ["Mg", "1c", 0.5, 0.2428, 0], ["Mg", "1c", 0.5, 0.7442, 0], ["Mn", "1b", 0, 0.2438, 0.5], ["Mn", "1b", 0, 0.7361, 0.5], ["Tc", "1d", 0.5, 0.5215, 0.5], ["Tc", "1d", 0.5, 0.9711, 0.5], ["N", "2e", 0.2347, 0.7464, 0.2537], ["N", "2e", 0.2362, 0.4944, 0.7292], ["N", "2e", 0.2362, 0.9897, 0.7251], ["N", "2e", 0.2562, 0.2442, 0.2764]], "relaxed_in": "r²SCAN", "starting_structure": "a calculated one from the Alexandria database"}, "ground_state": {"method": "r²SCAN", "program": "dft", "energy_above_hull_meV_per_atom": 10, "band_gap_eV": 0.54, "magnetic_order": "ferrimagnetic"}, "notes_on_the_results": {"notes": ["Both edges belong to the majority spin.", "HSE06 can hold up moments and open a false gap in a compound of a 4d or 5d metal that is really a metal, as many ruthenates and molybdates are.", "The remaining notes are on the crystal's structure and ground state.", "The crystal's relaxation began in space group P2/m with 8 atoms in the primitive cell, and didn't keep that symmetry."]}, "run_times": {"this_property": ["HSE06 single point with band energies (16 atoms, 48 k-points, bands at 10 k-points, spin-polarised): 3.6 min on 16 vCPUs (Intel Xeon).", "PBEsol+U single point (16 atoms, 20 k-points, spin-polarised): 17 s on 4 vCPUs (Intel Xeon).", "PBEsol+U single point, 6 runs (16 atoms, 20 k-points, spin-polarised): 8 to 30 s each on 16 vCPUs (Intel Xeon), summing to 2.0 min.", "PBEsol+U search for the lowest filling of the orbitals (16 atoms, 20 k-points, spin-polarised, light settings): 15 s on 4 vCPUs (Intel Xeon).", "HSE06 single point with band energies (16 atoms, 48 k-points, bands at 10 k-points, spin-polarised): 2.9 min on 16 vCPUs (Intel Xeon).", "Together these used 2.3 vCPU-hours."]}}